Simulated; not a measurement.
{"formula": "CdIn2GeAs4", "space_group": "I-42m", "property": "piezoelectric response", "method": {"name": "r²SCAN+rVV10, from the Berry phases and stresses of strained cells, the Born charges and the vibrations at Γ, at 0 K, with the response to a field in r²SCAN", "program": "dft", "known_error": "In our tests of r²SCAN on three crystals like wurtzite, d₃₃ was 2 to 20% from the measured one, and a soft crystal's coefficients, or those whose electrons' and atoms' parts largely cancel, can be much further off."}, "notes": ["The coefficients are the independent ones of one domain, in Voigt's notation, with x along a and y in the plane of a and b. e is for a held strain, and d for a free crystal."], "caution": "Some of these results are doubtful; see the notes after them.", "structure": {"cell": {"a": 6.022, "c": 11.698}, "sites": [["Cd", "2a", 0, 0, 0], ["In", "4d", 0, 0.5, 0.25], ["Ge", "2b", 0, 0, 0.5], ["As", "8i", 0.235, 0.235, 0.3812]], "relaxed_in": "r²SCAN+rVV10", "starting_structure": "a calculated one from the Alexandria database"}, "values": {"largest_longitudinal_e_C_per_m2": null, "largest_longitudinal_d_pC_per_N": null, "largest_shear_d_pC_per_N": null, "size_of_hydrostatic_d_pC_per_N": null, "largest_longitudinal_g_mV_m_per_N": null, "largest_thickness_coupling_k2_percent": null, "largest_shear_thickness_coupling_k2_percent": null, "largest_clamped_film_e31f_C_per_m2": null, "largest_harvesting_figure_GPa": null, "e_C_per_m2": null, "d_pC_per_N": null}, "ground_state": {"method": "r²SCAN+rVV10", "program": "dft", "energy_above_hull_meV_per_atom": 6, "magnetic_order": "none"}, "notes_on_the_results": {"notes": ["The numbers that follow are only as calculated, and are too unsure to count as results. In r²SCAN+rVV10 the least direct gap is only 0.14 eV, which is too small for us to rely on the response to a field. The response to a field didn't converge with the k-points. The DFT code puts the error of ε∞ at 5.4.", "Piezoelectric stress coefficients, with x along a and y in the plane of a and b: e₁₄ = −0.01 and e₃₆ = 0.16 C/m². Strain coefficients, for a free crystal, as calculated but too unsure to count: d₁₄ = −0.2 and d₃₆ = 4.1 pC/N.", "Elastic constants, with the atoms free and no field: C₁₁ = 89.6, C₁₂ = 48.3, C₁₃ = 49.9, C₃₃ = 83.8, C₄₄ = 40.5 and C₆₆ = 38.6 GPa.", "The longitudinal e is largest in size along (x, y, z) = (0.58, 0.58, 0.58), at +0.05 C/m². Of that, +0.90 comes from the electrons with the atoms held, and −0.85 from the atoms' shifts.", "A plate's most nearly longitudinal thickness vibration has a coupling k² of under 0.1%, however the plate is cut. A shear thickness vibration's k² is up to 0.1%, with the normal along (x, y, z) = (0.71, 0.00, 0.70). Its motion is along (x, y, z) = (0.00, 1.00, 0.00), with an e of 0.07 C/m² in size and a stiffness at zero field of 39.5 GPa. The static permittivity along that normal is 16.5.", "In a film that its substrate holds in the plane, the transverse coefficient e₃₁,f, which is the charge on its faces for a stretch in the plane, is up to 0.16 C/m² in size, with the film's normal along c. With that normal, e₃₁,f is −0.16 C/m² for a stretch along (x, y, z) = (0.71, −0.71, 0.00), against +0.16 for one across that. Of the −0.16, −0.86 comes from the electrons with the atoms held, and +0.70 from the atoms' shifts, to which the vibration at 202 cm⁻¹ (68% As, 21% In and 11% Cd, by kinetic energy) gives +0.39. The harvesting figure e₃₁,f²/ε is up to 0.2 GPa, with the normal along c, where the film's relative permittivity is 16.4.", "In size, the largest longitudinal d is 0.7 pC/N, along (x, y, z) = (0.58, 0.58, 0.58). The largest voltage coefficient g of a plate with electrodes on its faces, which is d over the free crystal's permittivity, both along its normal, is 4.8 mV m/N, along (x, y, z) = (0.58, 0.58, 0.58). The largest shear coefficient of any cut is 4.1 pC/N in size, with the field along c, and the shear in the plane normal to the field. The crystal isn't polar, so an equal pressure on all sides gives no polarisation.", "The electrons' and the atoms' parts largely cancel, so e and the figures that follow from it are rough.", "The remaining notes are on the crystal's structure and ground state.", "In r²SCAN+rVV10, a gap as narrow as this crystal's is often half the real one, or less."]}, "run_times": {"this_property": ["r²SCAN+rVV10 finite-difference Γ-point phonons with their ground state (8 atoms, 200 k-points): 3.1 min on 16 vCPUs (AMD EPYC).", "r²SCAN DFPT permittivity and Born charges with their ground state, 2 runs (8 atoms): 24 min (200 k-points, 6,336-point non-uniform k-mesh for the field's response in a reduced basis) and 73 min (800 k-points) on 32 vCPUs (AMD EPYC).", "r²SCAN+rVV10 single point with Berry-phase polarisation (8 atoms, 8×8×8 k-mesh): 2.2 min on 4 vCPUs (AMD EPYC).", "r²SCAN+rVV10 single point with Berry-phase polarisation, 4 runs (8 atoms, 8×8×8 k-mesh): 41 to 84 s each on 16 vCPUs (AMD EPYC), summing to 4.2 min.", "Together these used 54 vCPU-hours."]}}